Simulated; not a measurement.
{"formula": "Rb3Y2NpTe6", "space_group": "C2/m", "property": "relaxed structure and formation energy", "method": {"name": "r²SCAN+rVV10", "program": "dft", "known_error": "On compounds of Pa to Cm in our tests, with or without rVV10, it missed over 50 measured formation enthalpies by 0.07 to 0.08 eV per atom and 147 volumes by 2.2% on average."}, "notes": ["A learned potential took the relaxation's first steps, and DFT finished it. No distortion of lower symmetry was looked for, except any that an order of spins or orbitals brings, so the crystal may be unstable against one.", "The values with spin–orbit coupling rest on a further run, with no atom moved and the spins started along c. All the others leave it out. With Pa to Cm we haven't tested the coupling's effect on the formation energy against measurement, and it can differ much between functionals and between programs.", "The hull is built from a list of measured and predicted phases of these elements, in the same method. Most of those were relaxed by a learned potential and then loosely by DFT, which in a few left the potential's cell as it was.", "In our tests the cohesive energies of 22 transition metals missed by 0.4 eV per atom on average, and a compound carries its elements' errors in proportion.", "In our tests the cohesive energies of Th to Cm missed by up to 1 eV per atom.", "A label such as Rb1 counts that element's sites, in the structure's order.", "The formation energy is relative to bcc Rb, hcp Y (ferromagnetic in r²SCAN+rVV10, unlike the real metal; the moments lower that metal by about 40 meV per Y atom), α-Np and trigonal Te.", "Our list of phases has no other structure of this formula, so none was compared.", "A partly filled 5f shell has several states in r²SCAN, and a calculation can end in one that is up to 0.1 eV per atom above the lowest, with another gap and another ranking of the magnetic orders.", "The moments on neptunium are the spins alone, without the orbital moment, which opposes the spin and is usually as large or larger. The real moments on neptunium, and their order, may be quite different, or they may vanish.", "Neptunium has no stable isotope, so this crystal is radioactive.", "With moments on an open 5f shell, the gap in r²SCAN+rVV10 was typically one to two thirds of HSE06's in our tests, both without spin–orbit coupling, which may narrow them.", "With spin–orbit coupling a gap in r²SCAN+rVV10 is usually too narrow, so it needn't be nearer the real one than the gap without.", "r²SCAN+rVV10 can choose the wrong magnetic order, or give one to a crystal that really has none."], "caution": "Some of these results are doubtful; see the notes after them.", "structure": {"cell": {"a": 7.859, "b": 13.571, "c": 8.826, "beta": 107.15}, "sites": [["Rb", "2a", 0, 0, 0], ["Rb", "4g", 0, 0.3352, 0], ["Y", "4h", 0, 0.1667, 0.5], ["Np", "2d", 0, 0.5, 0.5], ["Te", "4i", 0.2277, 0, 0.7028], ["Te", "8j", 0.2383, 0.3305, 0.7039]], "relaxed_in": "r²SCAN+rVV10", "before_relaxation": {"source": "a calculated one from the Alexandria database", "space_group": "C2/m", "cell": {"a": 7.896, "b": 13.693, "c": 8.948, "beta": 107.17}, "sites": [["Rb", "2a", 0, 0, 0], ["Rb", "4g", 0, 0.334, 0], ["Y", "4h", 0, 0.1671, 0.5], ["Np", "2d", 0, 0.5, 0.5], ["Te", "4i", 0.2294, 0, 0.7001], ["Te", "8j", 0.2354, 0.331, 0.7002]]}}, "values": {"formation_energy_eV_per_atom": -1.582, "energy_above_hull_meV_per_atom": 2, "cohesive_energy_eV_per_atom": 4.18, "band_gap_eV": 1.06, "gap_is_direct": false, "least_direct_gap_eV": 1.33, "density_g_per_cm3": 5.31, "volume_Å3_per_atom": 37.48, "magnetic_order": "ferromagnetic", "kind_of_order_is_decided_in_this_method": false, "net_moment_μB_per_formula_unit": 4.0, "formation_energy_with_spin_orbit_eV_per_atom": -1.556, "band_gap_with_spin_orbit_eV": 0.83, "dimensions_of_bonding": 3, "is_polar": false, "nearest_neighbours_Å": {"Y–Te": 3.1, "Np–Te": 3.17, "Rb–Te": 3.58}, "neighbours": {"Rb1": "6 Te (2 at 3.58 and 4 at 3.63 Å) [RbTe₆ octahedron, angles 77 to 103°]", "Rb2": "6 Te (2 at 3.60, 2 at 3.63 and 2 at 3.64 Å) [RbTe₆ octahedron, angles 77 to 104°]", "Y": "6 Te (2 at 3.10 and 4 at 3.11 Å) [YTe₆ octahedron, angles 86 to 93°]", "Np": "6 Te at 3.17 Å [NpTe₆ octahedron, angles 86 to 94°]", "Te1": "2 Y at 3.10 Å, 1 Np at 3.17 Å and 3 Rb (1 at 3.58 and 2 at 3.63 Å)", "Te2": "2 Y at 3.11 Å, 1 Np at 3.17 Å and 3 Rb (1 at 3.60, 1 at 3.63 and 1 at 3.64 Å)"}, "lowest_mixture_of_other_formulas": [{"formula": "RbYTe2", "space_group": "R-3m", "share_of_atoms": 0.667, "formation_energy_eV_per_atom": -1.66, "structure_is_by_analogy": true}, {"formula": "RbNpTe2", "space_group": "R-3m", "share_of_atoms": 0.333, "formation_energy_eV_per_atom": -1.432, "structure_is_from": "Alexandria"}], "energy_above_that_mixture_meV_per_atom": 2}, "notes_on_the_results": {"notes": ["Through its 6 Te, Y shares edges with 3 Y and 3 Np. Through its 6 Te, Np shares edges with 6 Y. That count leaves out Rb.", "The magnetic order is undecided, since the lowest states are too close to rank with confidence.", "The gap depends on the order: in r²SCAN+rVV10 and on the same k-points, another state, with opposed spins and no net moment, has a gap that is 0.10 eV wider.", "The magnetic order is in doubt, since the runs that ranked the orders may have filled the orbitals differently.", "The band gap is indirect, from Γ to the zone-boundary point k = (0.5, 0.5, −0.5). Both edges of the gap belong to the majority spin. The least direct gap within one spin lies at the zone-boundary point k = (0.5, 0.5, −0.5). Here k is in the reciprocal axes of the conventional cell."]}, "run_times": {"relaxation_and_ground_state": ["The learned potential PET-OMat, first guess at the structure, which DFT may not use (12 atoms): 10 s on 4 vCPUs (AMD EPYC).", "r²SCAN+rVV10 single point, 5 runs (12 atoms, spin-polarised): from 74 s (3×3×3 k-mesh, light settings) to 4.5 min (3×3×3 k-mesh) on 4 vCPUs (Intel Xeon), summing to 11 min.", "r²SCAN+rVV10 single point, 8 runs (spin-polarised): from 23 s (12 atoms, 36 k-points, light settings) to 6.4 min (24 atoms, 50 k-points) on 16 vCPUs, summing to 13 min.", "r²SCAN+rVV10 relaxation, 5 runs (spin-polarised): from 2.2 min (12 atoms, 100 k-points, 2 steps) to 9.8 min (24 atoms, 12 k-points, 4 steps) on 16 vCPUs, summing to 24 min.", "r²SCAN+rVV10 relaxation (24 atoms, 50 k-points, spin-polarised, 2 steps): 7.9 min on 32 vCPUs (Intel Xeon).", "r²SCAN+rVV10 single point with band energies, 4 runs (12 atoms, spin-polarised): from 79 s (16 k-points, bands at 12 k-points) to 3.0 min (100 k-points, bands at 30 k-points) on 16 vCPUs, summing to 8.6 min.", "r²SCAN+rVV10+SOC single point with band energies, 2 runs (12 atoms, 16 k-points): 9.2 min (bands at 12 k-points) and 19 min (with a search for the band edges over many further k-points) on 16 vCPUs (Intel Xeon).", "Together these used 25 vCPU-hours."]}}